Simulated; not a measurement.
{"formula": "Ba2Pt6ZnAs", "space_group": "C2/m", "property": "electric field gradients and quadrupole couplings", "method": {"name": "r²SCAN", "program": "dft", "known_error": "In our tests on 74 crystals, 83 quadrupole couplings of various elements lay typically 10% from the measured ones, and within 25% four times in five, though small ones can be far off."}, "notes": ["The gradients are for atoms at rest. Vzz is the tensor's principal value of largest size. A coupling is the size of eQVzz/h, for the isotope's tabulated quadrupole moment Q (Stone, IAEA, INDC(NDS)-0833, 2021). A site's number counts its element's sites in the structure's order.", "Spin–orbit coupling is left out, which can move the gradients at and beside Pt. In our tests it moved some heavy elements' by next to nothing, and Bi's in Bi₂Se₃ by over half."], "caution": "Some of these results are doubtful; see the notes after them.", "values": {"sites": {"Ba": {"Vzz_1e21_V_per_m2": 3.06, "asymmetry": 0.86, "isotope": "137Ba", "quadrupole_coupling_size_MHz": 17.5, "highest_NQR_line_MHz": 9.75}, "Pt1": {"Vzz_1e21_V_per_m2": null}, "Pt2": {"Vzz_1e21_V_per_m2": null}, "Zn": {"Vzz_1e21_V_per_m2": -9.18, "asymmetry": 0.26, "isotope": "67Zn", "quadrupole_coupling_size_MHz": 27.1, "highest_NQR_line_MHz": 8.02}, "As": {"Vzz_1e21_V_per_m2": 4.52, "asymmetry": 0.72, "Vzz_axis": "at 89° to its shortest bond (to Pt)", "isotope": "75As", "quadrupole_coupling_size_MHz": 34.0, "highest_NQR_line_MHz": 18.4}}}, "structure": {"cell": {"a": 12.292, "b": 5.654, "c": 8.241, "beta": 130.03}, "sites": [["Ba", "4i", 0.2632, 0, 0.8198], ["Pt", "4i", 0.2467, 0, 0.3715], ["Pt", "8j", 0.0318, 0.239, 0.296], ["Zn", "2a", 0, 0, 0], ["As", "2d", 0, 0.5, 0.5]], "relaxed_in": "r²SCAN", "starting_structure": "a calculated one from the Alexandria database"}, "ground_state": {"method": "r²SCAN", "program": "dft", "energy_above_hull_meV_per_atom": 84, "magnetic_order": "none"}, "notes_on_the_results": {"notes": ["In 10²¹ V/m², Vzz comes out as −20.1 (asymmetry 0.27) at Pt1 and −19.2 (asymmetry 0.46) at Pt2. That isn't given as a value, since it's what is left of large parts that cancel, on which our codes have disagreed.", "By Löwdin's projections, As's p orbital along the axis of Vzz holds 1.19 electrons, and the two across it 1.21 each on average. These counts move charge from anions to cations, so they compare only between sites with like neighbours, and to about 0.03 electron. In our tests an imbalance of under 0.2 electron followed the gradient poorly.", "At Ba and Zn, a coarser mesh of k-points may change the gradient by up to a quarter, or by 0.04 × 10²¹ V/m² where it is small.", "Where the asymmetry is near 1, Vzz's sign and axis say little."]}, "run_times": {"this_property": ["r²SCAN single point with electric field gradients, 2 runs (10 atoms): 20 s (900 k-points) and 44 s (2,025 k-points) on 16 vCPUs (AMD EPYC).", "r²SCAN single point (10 atoms, 400 k-points): 17 s on 16 vCPUs (AMD EPYC).", "Together these used 22 vCPU-minutes."]}}